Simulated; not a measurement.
{"formula": "CaZn11", "space_group": "I4_1/amd", "property": "Bader charges", "method": {"name": "r²SCAN, with Bader's analysis of the density", "program": "our DFT code", "known_error": "In our tests on over 100 crystals, our DFT code's and VASP's mean charges of an element differed by 0.01 e in the median, and by about 0.3 e at most, in perchlorates, where our DFT code's match a calculation with all the electrons."}, "notes": ["Sites are numbered by element in the order of the structure's list, and are given only where an element's atoms differ by 0.05 e or more.", "A Bader charge is not an oxidation state: in a salt it's usually smaller, and in an alloy it also counts how the atoms share the space.", "Our own script averages the atoms' charges, and gives any maximum of the density on a bond between two like atoms of a non-metal or metalloid to those atoms.", "Electrons between the atoms, as in an electride, count as an atom's unless the density has a maximum there."], "values": {"mean_charges_e": {"Ca": 1.39, "Zn": -0.13}, "charges_of_unlike_sites_e": {"Zn1": 0.0, "Zn2": -0.18, "Zn3": -0.13}, "mean_basin_volumes_Å3": {"Ca": 14.3, "Zn": 15.6}}, "structure": {"origin_choice": 2, "cell": {"a": 10.511, "c": 6.728}, "sites": [["Ca", "4a", 0, 0.75, 0.125], ["Zn", "4b", 0, 0.25, 0.375], ["Zn", "8d", 0, 0, 0.5], ["Zn", "32i", 0.1217, 0.0441, 0.1792]], "relaxed_in": "r²SCAN", "starting_structure": "a calculated one from the Materials Project"}, "ground_state": {"method": "r²SCAN", "program": "our DFT code", "energy_above_hull_meV_per_atom": 3, "magnetic_order": "none"}, "run_times": {"this_property": ["Our DFT code, r²SCAN single point with Bader charges (24 atoms, 256 k-points): 31 s on 16 vCPUs (Intel Xeon)."]}}